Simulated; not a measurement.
{"formula": "Y3GaS6", "space_group": "Cmc2_1", "property": "elastic stiffness", "method": {"name": "r²SCAN, from the stresses under strains of about 1% with the atoms relaxed, at 0 K", "program": "dft", "known_error": "In our tests of r²SCAN on semiconductors and insulators without moments, the bulk modulus was typically 6% from the measured one (167 crystals), and the shear modulus 4%, mostly too high (57)."}, "notes": ["The constants are the independent ones, in Voigt's notation, with x along a and y in the plane of a and b.", "The first three moduli are a polycrystal's, as Hill's means of Reuss's and Voigt's bounds, and they give the sound speeds and the Debye temperature. The hydrostatic bulk modulus is a single crystal's, in the limit of zero pressure. The minimum conductivity is Cahill's estimate of what vibrations alone would carry in the same solid fully disordered, at high temperature, and isn't the crystal's.", "An elastically stable crystal can still have unstable vibrations.", "The remaining notes are on the crystal's structure and ground state.", "The gap in r²SCAN is typically 20 to 30% too narrow, by our tests."], "values": {"bulk_modulus_GPa": 69.4, "shear_modulus_GPa": 32.6, "young_modulus_GPa": 84.5, "poisson_ratio": 0.3, "elastically_stable": true, "elastic_constants_GPa": {"C11": 140, "C12": 37.4, "C13": 43.6, "C22": 115, "C23": 35.4, "C33": 141, "C44": 25.3, "C55": 27.0, "C66": 24.7}, "density_g_per_cm3": 3.83, "hydrostatic_bulk_modulus_GPa": 68.9, "bulk_modulus_bounds_GPa": [68.9, 69.8], "shear_modulus_bounds_GPa": [31.2, 34.0], "universal_anisotropy_index": 0.46, "bulk_over_shear_modulus": 2.13, "young_moduli_along_x_y_z_GPa": [120, 100, 122], "linear_compressibilities_along_x_y_z_per_TPa": [4.21, 6.01, 4.29], "longitudinal_sound_speed_km_per_s": 5.43, "transverse_sound_speed_km_per_s": 2.92, "mean_sound_speed_km_per_s": 3.26, "debye_temperature_K": 341, "minimum_lattice_thermal_conductivity_W_per_m_K": 0.78}, "structure": {"cell": {"a": 10.694, "b": 13.287, "c": 6.451}, "sites": [["Y", "4a", 0, 0.0984, 0], ["Y", "8b", 0.185, 0.4002, 0.0875], ["Ga", "4a", 0, 0.2996, 0.6251], ["S", "4a", 0, 0.2832, 0.2758], ["S", "4a", 0, 0.459, 0.7691], ["S", "8b", 0.1626, 0.03, 0.2928], ["S", "8b", 0.1647, 0.2331, 0.8025]], "relaxed_in": "r²SCAN", "starting_structure": "a calculated one from the Materials Project"}, "ground_state": {"method": "r²SCAN", "program": "dft", "energy_above_hull_meV_per_atom": 0, "magnetic_order": "none"}, "run_times": {"this_property": ["r²SCAN relaxation in a fixed cell for the elastic constants, 7 runs (20 atoms, 48 k-points): from 16 s (3 steps) to 66 s (5 steps) on 16 vCPUs, summing to 4.0 min."]}}